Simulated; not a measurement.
{"formula": "CoP3", "space_group": "Im-3", "property": "the elastic constants, and the bulk, shear and Young's moduli", "method": {"name": "small strains, starting from the crystal as relaxed in PBE+D3", "program": "our DFT code", "run_in": "PBE+D3", "as_run": ["Our DFT code strained the relaxed crystal, in PBE+D3."], "in_general": "The cell is strained slightly along each independent direction, its atoms are relaxed, and the elastic constants are read from the stresses, in the ground state's own method and magnetic order. The moduli are Hill's means for a dense polycrystal at 0 K. They say how a perfect crystal gives at first, and nothing of when it yields or breaks. Our DFT code, VASP or ABINIT gives the forces and stresses, and our own scripts fit the constants to them. Outside our DFT code they also relax the atoms, and they correct VASP's stress for its cutoff."}, "notes": ["Our DFT code strained the relaxed crystal, in PBE+D3."], "values": {"bulk_modulus_in_GPa": 163, "shear_modulus_in_GPa": 123, "Young's_modulus_in_GPa": 295}, "structure": {"cell": {"a": 7.64}, "sites": [["Co", "8c", 0.25, 0.25, 0.25], ["P", "24g", 0, 0.1464, 0.3477]], "relaxed_in": "PBE+D3", "starting_structure": "a measured one from the Crystallography Open Database"}, "notes_on_the_results": {"notes": ["Elastic constants in GPa (atoms relaxed under strains of about 2%): C₁₁ = 339, C₁₂ = 74.8, C₄₄ = 117.", "A polycrystal, by Hill's mean: bulk modulus 163 GPa, shear modulus 123 GPa, Young's modulus 295 GPa, Poisson's ratio 0.20."]}, "run_times": {"this_calculation": ["Our DFT code, PBE+D3 relaxation in a fixed cell for the elastic constants, 2 runs (16 atoms, 10×10×10 k-mesh, 5 steps): 60 to 61 s each on 16 vCPUs (AMD EPYC)."]}}